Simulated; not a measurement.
{"formula": "Pb3Se2S", "space_group": "Immm", "property": "Bader charges", "method": {"name": "r²SCAN+rVV10, with Bader's analysis of the density", "program": "our DFT code", "known_error": "In our tests on over 100 crystals, our DFT code's and VASP's mean charges of an element differed by 0.01 e in the median, and by about 0.3 e at most, in perchlorates, where our DFT code's match a calculation with all the electrons."}, "notes": ["A Bader charge is not an oxidation state: in a salt it's usually smaller, and in an alloy it also counts how the atoms share the space.", "Our own script averages the atoms' charges, and gives any maximum of the density on a bond between two like atoms of a non-metal or metalloid to those atoms.", "The values leave out spin–orbit coupling.", "The remaining notes are on the crystal's structure and ground state.", "Without spin–orbit coupling, the gap in r²SCAN+rVV10 of a compound of Pb, Bi or Po can be far wider than the real one, as it is in PbTe and Bi₂Te₃.", "With spin–orbit coupling a gap in r²SCAN+rVV10 is usually too narrow, so it needn't be nearer the real one than the gap without."], "structure": {"cell": {"a": 4.293, "b": 6.08, "c": 12.887}, "sites": [["Pb", "2a", 0, 0, 0], ["Pb", "4i", 0, 0, 0.3395], ["Se", "4j", 0.5, 0, 0.1686], ["S", "2d", 0.5, 0, 0.5]], "relaxed_in": "r²SCAN+rVV10", "starting_structure": "a calculated one from the Alexandria database"}, "values": {"mean_charges_e": {"Pb": 0.98, "Se": -0.95, "S": -1.05}, "mean_basin_volumes_Å3": {"Pb": 25.2, "Se": 31.8, "S": 28.8}}, "ground_state": {"method": "r²SCAN+rVV10", "program": "our DFT code", "energy_above_hull_meV_per_atom": 6, "magnetic_order": "none"}, "run_times": {"this_property": ["Our DFT code, r²SCAN+rVV10 single point with Bader charges (6 atoms, 240 k-points): 10 s on 4 vCPUs (AMD EPYC)."]}}